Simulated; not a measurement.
{"formula": "Ba2AgGa", "space_group": "R3m", "property": "relaxed structure and formation energy", "method": {"name": "r²SCAN+rVV10", "program": "dft", "known_error": "On layered crystals in our tests, it missed measured formation enthalpies by 0.08 eV per atom and volumes by 1.9% on average. Its competing phases and elements may have used any of our builds. Put on one zero, their energies agreed within 0.13 meV per atom in nine of ten, but about one magnetic run in fifty ended in another state."}, "notes": ["A learned potential took the relaxation's first steps, and DFT finished it. No distortion of lower symmetry was looked for, except any that an order of spins or orbitals brings, so the crystal may be unstable against one.", "The hull is built from a list of measured and predicted phases of these elements, in the same method. Most of those were relaxed by a learned potential and then loosely by DFT, which in a few left the potential's cell as it was.", "In our tests the cohesive energies of 22 transition metals missed by 0.4 eV per atom on average, and a compound carries its elements' errors in proportion.", "The states at the Fermi level are averaged over about 0.1 eV.", "A label such as Ba1 counts that element's sites, in the structure's order.", "The formation energy is relative to bcc Ba, fcc Ag and α-Ga.", "Our list of phases has no other structure of this formula, so none was compared."], "caution": "Some of these results are doubtful; see the notes after them.", "values": {"formation_energy_eV_per_atom": -0.316, "energy_above_hull_meV_per_atom": 52, "cohesive_energy_eV_per_atom": 2.98, "band_gap_eV": 0.0, "states_at_fermi_level_per_eV_per_atom": 0.51, "unenhanced_sommerfeld_coefficient_mJ_per_K2_per_mol_of_atoms": 1.19, "density_g_per_cm3": 4.72, "volume_Å3_per_atom": 39.77, "magnetic_order": "ferromagnetic", "kind_of_order_is_decided_in_this_method": false, "net_moment_μB_per_formula_unit": 0.17, "dimensions_of_bonding": 2, "is_polar": true, "nearest_neighbours_Å": {"Ag–Ga": 2.73, "Ba–Ag": 3.43, "Ba–Ga": 3.43}, "neighbours": {"Ba1": "3 Ag at 3.43 Å and 3 Ga at 3.43 Å", "Ba2": "3 Ga at 3.43 Å and 3 Ag at 3.43 Å", "Ag": "3 Ga at 2.73 Å and 6 Ba at 3.43 Å", "Ga": "3 Ag at 2.73 Å and 6 Ba at 3.43 Å"}, "lowest_mixture_of_other_formulas": [{"formula": "BaAg", "space_group": "Pnma", "share_of_atoms": 0.5, "formation_energy_eV_per_atom": -0.242, "structure_is_from": "the Materials Project"}, {"formula": "BaGa", "space_group": "P-1", "share_of_atoms": 0.5, "formation_energy_eV_per_atom": -0.496, "structure_is_by_analogy": true}], "energy_above_that_mixture_meV_per_atom": 52}, "structure": {"cell": {"a": 4.729, "c": 24.636}, "sites": [["Ba", "3a", 0, 0, 0], ["Ba", "3a", 0, 0, 0.1685], ["Ag", "3a", 0, 0, 0.4175], ["Ga", "3a", 0, 0, 0.7509]], "relaxed_in": "r²SCAN+rVV10", "before_relaxation": {"source": "a calculated one from the Alexandria database", "space_group": "R3m", "cell": {"a": 4.803, "c": 25.004}, "sites": [["Ba", "3a", 0, 0, 0], ["Ba", "3a", 0, 0, 0.166], ["Ag", "3a", 0, 0, 0.4163], ["Ga", "3a", 0, 0, 0.7493]]}}, "notes_on_the_results": {"notes": ["The strongest bonds, judged by their lengths, form layers, and the shortest contact between those is Ba–Ba at 4.89 Å.", "The magnetic order is undecided, since no order with opposed spins was tried. DFT often gives a metal weak moments that the real one lacks, so this one's may not be real."]}, "run_times": {"relaxation_and_ground_state": ["The learned potential PET-MAD, first guess at the structure, which DFT may not use (4 atoms): 12 s on 4 vCPUs (AMD EPYC).", "r²SCAN+rVV10 single point, 4 runs (4 atoms): from 8 s (242 k-points, light settings) to 18 s (242 k-points, spin-polarised, light settings) on 4 vCPUs (AMD EPYC), summing to 52 s.", "r²SCAN+rVV10 relaxation, 4 runs (4 atoms): from 10 s (256 k-points, spin-polarised, 2 steps) to 61 s (1,372 k-points, spin-polarised, 6 steps) on 16 vCPUs (AMD EPYC), summing to 2.2 min.", "r²SCAN+rVV10 relaxation (4 atoms, 256 k-points, 7 steps): 27 s on 4 vCPUs (AMD EPYC).", "r²SCAN+rVV10 single point with band energies (4 atoms, 1,372 k-points, bands at 154 k-points, spin-polarised): 32 s on 16 vCPUs (AMD EPYC).", "Together these used 50 vCPU-minutes."]}}